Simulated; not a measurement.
{"formula": "MgTiCo2", "space_group": "P4/mmm", "property": "relaxed structure and formation energy", "method": {"name": "r²SCAN", "program": "dft", "known_error": "On magnetic metals in our tests, it missed measured formation enthalpies by 0.08 eV per atom and volumes by 2% on average. Its competing phases and elements may have used any of our builds. Put on one zero, their energies agreed within 0.13 meV per atom in nine of ten, but about one magnetic run in fifty ended in another state."}, "notes": ["A learned potential took the relaxation's first steps, and DFT finished it. No distortion of lower symmetry was looked for, except any that an order of spins or orbitals brings, so the crystal may be unstable against one.", "The hull is built from a list of measured and predicted phases of these elements, in the same method. Most of those were relaxed by a learned potential and then loosely by DFT, which in a few left the potential's cell as it was.", "In our tests the cohesive energies of 22 transition metals missed by 0.4 eV per atom on average, and a compound carries its elements' errors in proportion.", "The states at the Fermi level are averaged over about 0.1 eV.", "The formation energy is relative to hcp Mg, ω-Ti (lower in r²SCAN than its usual form) and ferromagnetic fcc Co (lower in r²SCAN than its usual form).", "r²SCAN puts the magnetic metals Cr, Fe and Co too low in energy beside many of their compounds, so one that has been made can seem unstable, most of all where that element is among its competing phases. In our tests, the formation energies of CoSb, Co₂P, Zr₂Co, HfCo₂, FeGe, FeSi and Cr₃Si lay about 0.1 to 0.2 eV per atom above measured ones, but those of Pt's alloys with Cr or Fe (CrPt₃, FePt, FePt₃ and Fe₃Pt) lay about as far below.", "r²SCAN can give a metal moments that are too large, or that the real one lacks, and can choose the wrong order."], "caution": "Some of these results are doubtful; see the notes after them.", "structure": {"cell": {"a": 4.187, "c": 3.001}, "sites": [["Mg", "1a", 0, 0, 0], ["Ti", "1c", 0.5, 0.5, 0], ["Co", "2e", 0, 0.5, 0.5]], "relaxed_in": "r²SCAN", "before_relaxation": {"source": "a calculated one from the Alexandria database", "space_group": "P4/mmm", "cell": {"a": 4.156, "c": 3.026}, "sites": [["Mg", "1a", 0, 0, 0], ["Ti", "1c", 0.5, 0.5, 0], ["Co", "2e", 0, 0.5, 0.5]]}}, "values": {"formation_energy_eV_per_atom": -0.085, "energy_above_hull_meV_per_atom": 122, "cohesive_energy_eV_per_atom": 4.05, "band_gap_eV": 0.0, "states_at_fermi_level_per_eV_per_atom": 0.26, "unenhanced_sommerfeld_coefficient_mJ_per_K2_per_mol_of_atoms": 0.6, "density_g_per_cm3": 6.0, "volume_Å3_per_atom": 13.15, "magnetic_order": "antiferromagnetic", "kind_of_order_is_decided_in_this_method": true, "net_moment_μB_per_formula_unit": 0.0, "dimensions_of_bonding": 3, "is_polar": false, "nearest_neighbours_Å": {"Mg–Co": 2.58, "Ti–Co": 2.58}, "neighbours": {"Mg": "8 Co at 2.58 Å, 4 Ti at 2.96 Å and 2 Mg at 3.00 Å", "Ti": "8 Co at 2.58 Å, 4 Mg at 2.96 Å and 2 Ti at 3.00 Å", "Co": "4 Mg at 2.58 Å, 4 Ti at 2.58 Å and 6 Co (4 at 2.96 and 2 at 3.00 Å)"}, "lowest_mixture_of_other_formulas": [{"formula": "MgTi5Co6", "space_group": "Immm", "share_of_atoms": 0.6, "formation_energy_eV_per_atom": -0.345, "structure_is_from": "Alexandria"}, {"formula": "Co", "share_of_atoms": 0.2}, {"formula": "Mg", "share_of_atoms": 0.2}], "energy_above_that_mixture_meV_per_atom": 122}, "notes_on_the_results": {"notes": ["Another structure of this formula, one from Alexandria in space group P4/mmm too but with its atoms arranged differently, lies 88 meV per atom below the crystal. That structure has a formation energy of −0.172 eV per atom and 13.5 Å³ per atom, and is listed with 4 atoms in its primitive cell. On its own mesh of k-points, that structure's gap is zero in r²SCAN.", "In its magnetic order, a distortion strains the crystal by up to 1.0%, which is averaged out in the structure that is given.", "It has no gap, as the valence and conduction bands overlap, by at least 0.65 eV."]}, "run_times": {"relaxation_and_ground_state": ["The learned potential PET-OMat, first guess at the structure, which DFT may not use (4 atoms): 12 s on 4 vCPUs (AMD EPYC).", "r²SCAN single point (4 atoms, 160 k-points, spin-polarised): 5 s on 4 vCPUs (AMD EPYC).", "r²SCAN relaxation (4 atoms, 700 k-points, spin-polarised, 6 steps): 10 s on 4 vCPUs (AMD EPYC).", "r²SCAN relaxation, 3 runs (spin-polarised): from 6 s (8 atoms, 392 k-points, 5 steps) to 19 s (8 atoms, 350 k-points, 6 steps) on 16 vCPUs, summing to 38 s.", "r²SCAN single point, 12 runs (light settings): from 3 s (4 atoms, 882 k-points) to 11 s (8 atoms, 448 k-points, spin-polarised) on 4 vCPUs (AMD EPYC), summing to 81 s.", "r²SCAN single point, 3 runs (8 atoms, spin-polarised): from 11 s (8×8×8 k-mesh, light settings) to 17 s (2,016 k-points) on 16 vCPUs, summing to 40 s.", "r²SCAN single point with band energies, 4 runs (8 atoms, 2,016 k-points, spin-polarised): from 16 s (bands at 21 k-points) to 40 s (bands at 536 k-points) on 16 vCPUs, summing to 1.7 min.", "Together these used 55 vCPU-minutes."]}}